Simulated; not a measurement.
{"formula": "AgMnPO4", "space_group": "P-1", "property": "surface energy and band edges", "of": {"face": "(0 0 1)", "termination": "O, with P at 1.42 Å beneath it as cut"}, "method": {"name": "r²SCAN+U (U = 1.7 eV on Mn) on a slab, with HSE06 for the band edges that are marked so", "program": "dft", "known_error": "Magnets with a gap are untested, and on ten faces of other crystals ionisation energies were on average 0.8 eV too low in r²SCAN and 0.4 eV off in HSE06, and up to 1.7 and 1.1 too low. No slab in those tests had a U."}, "notes": ["The slab was started in the crystal's magnetic order, and no other was tried at the face.", "The moments are sizes, for each element's outermost atoms, however deep those lie. Each is within a sphere whose radius is about 0.4 of its atom's shortest bond, so a change in that bond at the face changes the value by that alone.", "The cut isn't flat, but goes round some atoms.", "The cut breaks 10.8 Ag–O (2.49 to 2.65 Å) and 5.4 Mn–O (2.08 Å) bonds per nm², besides 5.4 Ag–O (2.77 Å) contacts, for the two new faces together.", "With a U, the d or f electrons at a face may have several states, and no other was sought.", "The slab is bare and stoichiometric. A learned potential (PET-OMat) chose its cut and starting positions, from which r²SCAN+U relaxed it, with its middle held. A reconstruction may have been missed.", "The remaining notes are on the crystal's structure and ground state.", "In our tests on oxides, the gap in r²SCAN with a U missed measured ones by 0.5 eV on average, and was about as often too wide as too narrow.", "r²SCAN+U can choose the wrong magnetic order, or give one to a crystal that really has none."], "caution": "Some of these results are doubtful; see the notes after them.", "structure": {"cell": {"a": 5.73, "b": 6.645, "c": 9.69, "alpha": 74.33, "beta": 80.47, "gamma": 77.67}, "sites": [["Ag", "2i", 0.1748, 0.4772, 0.2587], ["Ag", "2i", 0.3066, 0.6247, 0.6224], ["Mn", "2i", 0.2182, 0.8313, 0.9286], ["Mn", "2i", 0.339, 0.9341, 0.288], ["P", "2i", 0.1865, 0.1503, 0.5881], ["P", "2i", 0.3113, 0.2907, 0.9632], ["O", "2i", 0.0742, 0.7365, 0.3764], ["O", "2i", 0.1301, 0.1627, 0.9421], ["O", "2i", 0.2193, 0.1229, 0.4343], ["O", "2i", 0.2275, 0.5272, 0.904], ["O", "2i", 0.2327, 0.9326, 0.6988], ["O", "2i", 0.3455, 0.2357, 0.1265], ["O", "2i", 0.372, 0.2807, 0.6036], ["O", "2i", 0.4343, 0.7825, 0.1112]], "relaxed_in": "r²SCAN+U (U = 1.7 eV on Mn)", "starting_structure": "a calculated one from the Materials Project", "slab": {"atoms": 168, "thickness_A": 27.8, "surface_cell": {"a": 5.73, "b": 13.29, "gamma": 102.3}}}, "values": {"surface_energy_J_per_m2": 0.65, "ionisation_energy_eV": 6.57, "electron_affinity_eV": 4.4, "ionisation_energy_hse06_eV": 7.34, "electron_affinity_hse06_eV": 4.04, "gap_at_face_eV": 2.17, "tensile_surface_stress_averaged_over_directions_N_per_m": 0.9, "outer_atoms_move_out_from_slab_middle_A": {"O": -0.5}, "moment_within_spheres_of_topmost_atoms_μB": {"Mn": 4.05}, "their_moment_within_spheres_in_the_crystal_μB": {"Mn": 4.18}}, "ground_state": {"method": "r²SCAN+U", "program": "dft", "energy_above_hull_meV_per_atom": 0, "magnetic_order": "antiferromagnetic"}, "notes_on_the_results": {"notes": ["Relaxing moves Ag atoms by up to 1.1 Å, so the values are of a face that has rearranged, and may no longer end as it was cut."]}, "run_times": {"this_property": ["The learned potential PET-OMat, first guess at the structure, which DFT may not use (56 atoms): 14 s on 4 vCPUs (AMD EPYC).", "The learned potential PET-OMat, screening and relaxations of candidate slabs, 5 runs: from 7 s (at most 96 atoms) to 24 min (at most 200 atoms, 11 faces) on 16 vCPUs, summing to 37 min.", "r²SCAN+U relaxation in a fixed cell, 8 runs (spin-polarised, cell with vacuum): from 83 s (56 atoms, 6 k-points, 7 steps) to 5.8 min (168 atoms, 3 k-points, 8 steps) on 16 vCPUs, summing to 28 min.", "r²SCAN+U single point, 15 runs (spin-polarised): from 18 s (56 atoms, 6 k-points, cell with vacuum) to 8.3 min (168 atoms, 8 k-points, cell with vacuum) on 16 vCPUs, summing to 27 min.", "r²SCAN+U single point with band energies, 5 runs (spin-polarised): from 18 s (56 atoms, 16 k-points, bands at 1 k-point) to 15 min (168 atoms, 8 k-points, bands at 14 k-points, cell with vacuum) on 16 vCPUs, summing to 32 min.", "HSE06 single point (56 atoms, 12 k-points, spin-polarised): 84 s on 32 vCPUs (Intel Xeon).", "HSE06 single point, 4 runs (spin-polarised, cell with vacuum): from 2.5 min (56 atoms, 6 k-points) to 11 min (112 atoms, 3 k-points) on 16 vCPUs, summing to 27 min.", "Together these used 41 vCPU-hours.", "These runs were for 4 cuts of its faces together."]}}